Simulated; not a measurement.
{"film": "Al3Ta", "face": "Al₃Ta(110)", "precursor": "Ta(CH3O)5", "co_reactants": ["Al(N(CH3)2)3", "H2"], "about": "A calculated cycle of thermal atomic layer deposition (ALD), in growth on one face of the film itself, so it says nothing of nucleation on another material. Its values are calculated, and use a measurement only where they say so. The precursor and the process may never have been tried, and volatility wasn't calculated. * marks an adsorbed species, (g) a gas and (s) a solid. Formulas show which atoms are joined, and no multiple bonds.", "caveat": "In rev-vdW-DF2's tests of this slab with Cl, CO and an adatom, a finer k-mesh than the energies' moved an energy of adsorption by up to 0.01 eV (0.7%), a wider cell (where the site was the same) by 0.01 eV (0.6%), and more held layers by 0.04 eV (2.3%), where the percentages are of those energies' mean size.", "series": ["Thermal ALD on Al₃Ta(110) with Al(N(CH3)2)3 and then H2, in which the metal's precursor changes", "Thermal ALD on Al₃Ta(110) from Ta(CH3O)5, in which the co-reactant changes", "Thermal ALD from Ta(CH3O)5 and Al(N(CH3)2)3 and then H2, in which the film or its face changes"], "conditions": "Ta(CH3O)5 at 10 Pa for 2 s, then Al(N(CH3)2)3 at 100 Pa for 10 s, then H2 at 100 Pa for 10 s, each followed by 5 s in vacuum. Single Ta(CH3O)5 units are in equilibrium with larger molecules, which are taken to land as such units with no barrier. Single Al(N(CH3)2)3 units are in equilibrium with larger molecules, which are taken to land as such units with no barrier.", "method": {"slab": "The slab was cut from the crystal at rev-vdW-DF2's lattice (a = 3.846, c = 8.550 Å), and is 8.1 Å thick, with its lowest 57% of atoms held and Al outermost. In rev-vdW-DF2 it had the lowest surface energy of 23 endings of 9 low-index faces that aren't polar, each in its smallest cell, at chemical potentials midway between those of the film's equilibria with its two neighbouring solids.", "dft": "Plane-wave PAW DFT in our DFT code. Each adsorbed fragment and each step was calculated alone on a slab about 11 to 14 Å wide. Learned potentials proposed poses and paths, and rev-vdW-DF2 gave the structures and the adsorbates' harmonic vibrations. r²SCAN+rVV10, optB88-vdW and RPBE are single points on those. optB88-vdW is close kin to rev-vdW-DF2, so their agreement shows little. RPBE has no dispersion, and can leave a molecule unbound on those structures, which acts as a false barrier to its landing, so its kinetics means little for bulky precursors.", "network": "The steps were listed by rule: the loss of each ligand, the scissions of small fragments, chosen transfers of H and of ligands, and the ways to volatile products. A step outside that list may be faster. A metal complex or silane that any of our cycles doses is taken only in the pose in which it lands, even where a step makes it on the face. Some have a form that is lower by 0.2 to about 2 eV, so such a step can be far too slow. A larger ligand breaks down only by the one or two routes that a rough search with the learned potential PET-MAD found easiest, and takes H in one order. That choice matters: for one Ru precursor, adding other cycles' carbon fragments cut the growth 7 to 600 times, and the precursor's own deposition thousands of times. The co-reactant by itself runs on all this cycle's steps, which depend on the precursor's ligands, so its own deposit, and whether growth counts as self-limited, can differ greatly between cycles on one face.", "rates": "Harmonic transition-state theory, on the adsorbates' own modes less a saddle's lowest, with those under 50 cm⁻¹ raised to that, and ideal gases with their full entropy. There's no tunnelling, and equivalent paths count once. Diffusion and a molecule's landing in its adsorbed state are assumed to have no barrier. An atom joins or leaves a solid, with no barrier, as a bare adatom. On a flat face a lone one usually lies well above the solid, so the last ligand may leave more easily at a real step or island. A metal atom can also do so with one of the face's O, as at a kink, and in a further run with one halogen. Either can give etching, which may or may not be real. Where DFT's layers of a compound film's own elements, or of Al or Zn, gather into islands, atoms also pass straight between those and the solids, which can speed etching as well as growth, though a step's values are a lone adatom's. Other atoms first have to leave theirs.", "simulation": "Our own mean-field rate equations, with 15 sites a nm² and nothing fitted to measurements, ran from the clean face for up to 100 cycles. Residues can go on building up for thousands, so even a growth that isn't marked as still changing may later fall, or stop. By-products never return, one with a metal, Si or B but no C or H leaves no faster than its vapour pressure in that functional allows (where it isn't also a reactant, and the calculated solids and 100 Pa of O2 can make it up; RPBE's is often many powers of ten above the others', and can give false etching), and the face keeps its structure. In a cycle, residues stay on top and block the face, and a solid that their chemical potentials favour is only noted. The precursor was also run by itself, on the steps that all its cycles on this face share, and once more with its metal's carbides, nitrides, oxides and phosphides free to grow and one atomic layer of the film within reach. Any carbon of its own can also become graphite, with no barrier, in a third such run, and in no other. In those three its own O, and its N except on a nitride, are crowded as its other fragments are. No other solid has a surface of its own, so the model can miss the growth of an oxide that ends a real window. The cycles ended sooner only where they repeated exactly, or were very slow to integrate. Any others are marked as still changing if their deposit varied by over 5% plus 0.005 atoms a nm² in the last 30, unless they swing. A swing's mean can depend on the time steps. The metal and each calculated compound of the film's two elements can grow, with no barrier to nucleation or to mixing, though a bare metal atom reaches a compound only through its pure solid, and one atomic layer of the earlier film can react in each cycle, or in the whole of a reactant's run by itself. Many windows rest on that depth. Bare foreign adatoms that are under 1e-20 a site name no solid, unless the face also holds islands of them, or bare carbon chains.", "crowding": "A fragment's binding weakens as in DFT's layers of it, or of one with the same two or more atoms other than H, and steeply beyond the densest, which a small cell can make too sharp for a large ligand. Any other, and NH3, is raised by the layer's spreading pressure times its van der Waals footprint, and if it's volatile by at most its binding. Any attraction in DFT's layers is left out, unless single atoms gather into islands. A gas with a calculated vapour pressure counts as volatile above 1e-4 Pa, a sharp switch that can itself start or stop the growth. Only this cycle's own layers lend their curves, so another cycle on this face may crowd the same fragment differently. A molecule that may lie on top of the layer takes almost no room, so one that evaporates slowly can pile up past a layer. A metal complex's saddle is raised as its reactants are, and any other by the mean of its two sides. There are no hydrogen bonds between unlike species, so NH3 and H2O are hindered too much. In 5678 of our rev-vdW-DF2 calculations of a fragment or a saddle in a layer of another, made after this rule was chosen, the mean rise was 0.52 eV, and 0.80 eV by this rule, whose mean error was 0.50 eV (77% of the rises' mean size). 40% of those layers were of O, CO, Cl or F, and 75% on pure metals. A full layer can jam, since a step's products need their whole size in it, which can give a false lack of growth. Growth can be very sensitive to those sizes: making one residue 7% smaller cut one cycle's a hundredfold, and giving fragments that differ only in H their own sizes, in place of one, moved some onsets by over 200 K, in several functionals alike. The model also assumes that H crowds only H, that bare metal atoms crowd only each other, that a co-reactant's own O, N, halogen, Si, B, Al or Zn species crowd only each other (but for O beside a halide or oxide precursor), and that all the rest crowd each other. In DFT's layers those groups do crowd each other. The assumption stands in for a real layer's defects and for reactions on top of it, so the groups' amounts can add up to more than a real face holds. One further run has a single group. Where a layer was calculated in two cells, and its lone fragment binds more strongly in the wider one than in the narrower, that gain is left out, as is any smaller repulsion."}, "checks_against_measurements": ["This model missed our pass mark against published processes (70% of each outcome right, and temperatures within 50 K, better than guessing their median and 75% in order). So did an earlier version, whose cases guided its changes. It ran at its own doses, on flat faces, and is fitted to no case, but wasn't built blind to any. Growth counted, self-limited or not, at any temperature that the paper tried, unless one foreign solid stayed favoured. The figures are rev-vdW-DF2's. Its new cases are too few for a pass. Of 6 processes that grew the metal, it grew it in 3, but all of those are just old cases with one more dose. In 6 that grew an oxide or a nitride, it grew no metal, but nothing else either. For 7 precursors, its temperatures of decomposition were a mean 219 K from the published ones (42% of the absolute temperature; +162 K with its sign), or 120 K (23%; +40 K) if their carbon can become graphite, against 85 K for guessing their median. Many of the published ones are only upper bounds, and one is disputed. On the old cases, which are no test of the changes, it grew the metal in 19 of the 24 that did (RPBE in 4, and rev-vdW-DF2 in 2 if every adsorbate crowds every other), and wrongly in 3 of the 11 that didn't. It was off by 78 K (16%; +58 K) in 18 lowest reported temperatures of growth, against 47 K for guessing, and by 267 K (50%; +255 K) in 8 of decomposition, or 126 K (24%; +37 K) with graphite, against 86 K. Temperatures outside 50 to 650 °C count as those ends, and without graphite 9 of the 15 precursors didn't decompose below 650 °C. Most of the processes that grew the metal burn the ligands of Ru, Rh or Ir, and none confirms the model's growth from a chloride, or of a silicide or an aluminide.", "Against the tabulated enthalpies of 26 whole reactions of 12 precursors (halides, carbonyls and RuO₄), for each molecule of precursor, the mean absolute error was 1.57 eV (47% of the mean size) in rev-vdW-DF2, 1.59 (47%) in r²SCAN+rVV10, 1.94 (57%) in optB88-vdW and 1.76 (52%) in RPBE. Every one was too far uphill in every method, so the methods' spread doesn't show this error. VASP repeated three of them in all but RPBE, and was a further 0.05 to 0.36 eV uphill (2% to 13% of the error). In rev-vdW-DF2, 93 differences between them of over 0.3 eV (5.1 on average) were 15% off, and 95% had the right sign. So rev-vdW-DF2 missed our pass mark (0.5 eV and 15%). For 3 that burn two precursors' ligands, the mean absolute error was 5.53 eV (8.9% of the mean size) in rev-vdW-DF2, 4.46 (7.1%) in r²SCAN+rVV10, 5.67 (9.1%) in optB88-vdW and 4.88 (7.8%) in RPBE. So rev-vdW-DF2 missed our pass mark (the same).", "Against 15 barriers of small molecules on Ru, Rh, Ir and NiAl, derived from measurements (three are those of functionals that match molecular beams, one of them RPBE), the mean absolute error was 0.41 eV (46% of the mean size) in rev-vdW-DF2, 0.50 (55%) in r²SCAN+rVV10, 0.35 (39%) in optB88-vdW and 0.16 (18%) in RPBE. On average rev-vdW-DF2 put the 7 from the gas 0.56 eV (77%) too low, the 5 splittings on the surface 0.29 eV (31%) too low and the 3 recombinations 0.28 eV (22%) too high. In rev-vdW-DF2, 29 differences between them of over 0.2 eV (0.87 on average) were 58% off, and 86% had the right sign. So rev-vdW-DF2 missed our pass mark (0.2 eV and 25%, with differences under 50% off and 85% right in sign). RPBE met it. Trends between faces are barely tested. No measured case had a halogen, a precursor or a large ligand, or was on Mo or a silicide.", "Against 9 binding energies of H, O and small molecules on Ru, Rh and Ir, derived from measurements, the mean absolute error was 0.33 eV (29% of the mean size) in rev-vdW-DF2, 0.49 (43%) in r²SCAN+rVV10, 0.33 (29%) in optB88-vdW and 0.29 (25%) in RPBE. In rev-vdW-DF2, all of them were too strong. RPBE's error is mostly that of NH₃ and two alkanes, which it binds too weakly or not at all. In rev-vdW-DF2, 7 differences between them of over 0.2 eV (0.61 on average) were 25% off, and 100% had the right sign. So rev-vdW-DF2 missed our pass mark (0.2 eV and 25%, with differences under 50% off and 85% right in sign). Trends between faces are barely tested. No measured case had a halogen, a precursor or a large ligand, or was on Mo or a compound."], "this_network": {"fragments": 74, "steps": {"with a saddle": 120, "with no saddle on their lowest proposed path": 2, "with an estimated top": 1, "dropped, since a fragment of theirs falls apart by itself": 1}, "layers": 19}, "how_steps_are_given": "Each functional's list is the reaction energy and the barrier (electronic, in eV), and log10 of the rate constant per second at 200, 300 and 400 °C. All are for the bare face, and count from reactants that lie apart, so crowding changes them. A rate is the constant times each reactant's coverage, and a landing's is for one site at its dose's pressure. The bonds and the prefactor are rev-vdW-DF2's, and the prefactor goes with the electronic barrier at 300 °C. The lists of fastest steps rank only scissions, chosen transfers and desorption, and not additions or most other reverse steps, which may be faster.", "cycle": {"simulation": "rev-vdW-DF2's at 200 °C", "outcome": "self-limited growth, off the film's composition, with solid TaC favoured", "its last cycle's balance for each Ta atom, to two figures, without traces but with side reactions, which an endless supply of gas can make huge": "0.96 Ta(CH3O)5(g) + 5.5 [Al(N(CH3)2)3]2(g) → 0.5 Ta2Al(s) + 0.14 Al(N(CH3)2)3(g) + 5 Al(N(CH3)2)2(CH3O)(g) + 5.3 AlH(N(CH3)2)2(g) + 0.1 HN(CH3)2(g) + 12 CH3NCH2(g) + 3.1 H2(g)", "doubt": "For its gases to leave at 200 °C, the model's crowding has to weaken their binding: AlH(N(CH3)2)2's by at least 1.0 eV and Al(N(CH3)2)2(CH3O)'s by at least 1.2 eV. On a real face they may stay, or react in another way.", "route": "One closed route along that cycle's net flows, for one unit of Ta2Al. Others run beside it, so its net reaction needn't be the balance. On balance this route takes up no H2.", "net": {"reaction": "2 Ta(CH3O)5(g) + 11/2 [Al(N(CH3)2)3]2(g) → Ta2Al(s) + 10 Al(N(CH3)2)2(CH3O)(g) + 13 CH3NCH2(g) + 13/2 H2(g)", "electronic energy, and free energy at 200, 300 and 400 °C with each gas at 1 bar, in eV": {"rev-vdW-DF2": [28.92, 8.09, 4.31, 0.54], "r²SCAN+rVV10": [31.91, 11.08, 7.3, 3.52], "optB88-vdW": [30.13, 9.3, 5.52, 1.75], "RPBE": [19.31, -1.52, -5.3, -9.07]}, "agreement": "The functionals disagree on the sign at 300 °C, where they differ by up to 12.60 eV, or 225% of its mean size.", "by_other_methods": {"about": "Enthalpy at 298 K, partly from measurement. The gases and the solid's free atoms are in each method, in Gaussians, with rev-vdW-DF2's vibrations. The atoms condense by their elements' measured enthalpies of sublimation (CRC Handbook, 2000), and a compound forms from its elements in rev-vdW-DF2. It has no spin–orbit coupling, whose lowering of a heavy atom would put deposition further downhill. No rate or simulation uses it. Against the tabulated enthalpies of 12 reductions of gaseous halides and oxides by H₂, the mean absolute error was 0.46 eV (20% of the mean size) in ωB97M-V, 0.55 (23%) in ωB97M(2) and 0.35 (15%) in CCSD(T). So ωB97M-V missed our pass mark (0.5 eV and 15%). On the 26 reactions by which the slabs' methods were checked, the mean absolute error was 0.72 eV (21% of the mean size) in ωB97M-V, 0.85 (25%) in ωB97M(2) and 0.32 (9.4%) in CCSD(T). On the 3 that burn ligands, the mean absolute error was 1.68 eV (2.7% of the mean size) in ωB97M-V, 1.68 (2.7%) in ωB97M(2) and 0.32 (2.1%) in CCSD(T) (on the 1 that gave a value). No scored case had Rh or Ir.", "enthalpy_at_25_°C_eV": {"ωB97M-V": 28.32, "ωB97M(2)": 28.88}}}, "doses": [{"dose": "Ta(CH3O)5", "sum": "2 Ta(CH3O)5(g) + 10 AlH(N(CH3)2)2* → 2 Ta(s) + 10 Al(N(CH3)2)2(CH3O)* + 5 H2(g)", "steps": [{"step": "Ta(CH3O)5(g) → Ta(CH3O)5*", "times": "2", "rev-vdW-DF2": [-3.4, 0.0, 3.6, 3.6, 3.6], "r²SCAN+rVV10": [-3.8, 0.0, 3.1, 3.6, 3.6], "optB88-vdW": [-3.54, 0.0, 3.4, 3.6, 3.6], "RPBE": [-1.38, 0.0, 3.6, 3.6, 3.6]}, {"step": "Ta(CH3O)5* → Ta(CH3O)4* + CH3O*", "times": "2", "note": "Its lowest proposed path had no saddle. Any further barrier is the height of a pose on that path over the lowest one.", "rev-vdW-DF2": [-0.17, 0.41, 7.0, 7.7, 8.2], "r²SCAN+rVV10": [-0.06, 0.47, 6.3, 7.2, 7.8], "optB88-vdW": [-0.15, 0.41, 7.0, 7.8, 8.3], "RPBE": [-0.06, 0.75, 3.3, 4.7, 5.7], "log10_prefactor": 11.3}, {"step": "Ta(CH3O)4* → Ta(CH3O)3* + CH3O*", "times": "2", "rev-vdW-DF2": [0.37, 1.05, 3.3, 5.3, 6.6], "r²SCAN+rVV10": [0.45, 1.19, 1.8, 4.0, 5.5], "optB88-vdW": [0.36, 1.04, 3.4, 5.3, 6.7], "RPBE": [0.22, 0.64, 7.6, 8.8, 9.6], "bonds_at_the_saddle": "Ta–O 3.21 Å", "log10_prefactor": 14.5}, {"step": "AlH(N(CH3)2)2* → Al(N(CH3)2)2* + H*", "times": "10", "note": "Its lowest proposed path had no saddle. Any further barrier is the height of a pose on that path over the lowest one.", "rev-vdW-DF2": [0.78, 0.78, 5.9, 7.4, 8.4], "r²SCAN+rVV10": [0.86, 0.86, 5.1, 6.7, 7.8], "optB88-vdW": [0.8, 0.8, 5.7, 7.2, 8.3], "RPBE": [0.7, 0.7, 6.7, 8.1, 9.0], "log10_prefactor": 14.2}, {"step": "Ta(CH3O)3* → Ta(CH3O)2* + CH3O*", "times": "2", "rev-vdW-DF2": [0.34, 5.7, 7.1, 8.0], "r²SCAN+rVV10": [0.44, 0.87, 4.3, 5.9, 7.0], "optB88-vdW": [0.38, 0.72, 5.9, 7.2, 8.1], "RPBE": [0.09, 0.64, 6.7, 7.9, 8.7], "bonds_at_the_saddle": "Ta–O 3.14 Å", "log10_prefactor": 13.5}, {"step": "Ta(CH3O)2* → Ta(CH3O)* + CH3O*", "times": "2", "rev-vdW-DF2": [0.27, 0.65, 5.5, 6.7, 7.6], "r²SCAN+rVV10": [0.24, 4.6, 6.0, 7.0], "optB88-vdW": [0.24, 0.61, 5.9, 7.1, 7.9], "RPBE": [0.0, 0.75, 4.4, 5.8, 6.8], "bonds_at_the_saddle": "Ta–O 3.03 Å", "log10_prefactor": 12.4}, {"step": "Ta(CH3O)* → Ta* + CH3O*", "times": "2", "rev-vdW-DF2": [0.57, 1.0, 1.3, 3.1, 4.4], "r²SCAN+rVV10": [0.8, 1.25, -1.4, 0.9, 2.5], "optB88-vdW": [0.54, 0.96, 1.7, 3.4, 4.7], "RPBE": [0.89, 1.33, -2.2, 0.3, 2.0], "bonds_at_the_saddle": "Ta–O 2.81 Å", "log10_prefactor": 11.9}, {"step": "Al(N(CH3)2)2* + CH3O* → Al(N(CH3)2)2(CH3O)*", "times": "10", "rev-vdW-DF2": [-0.56, 0.19, 10.5, 10.9, 11.1], "r²SCAN+rVV10": [-0.65, 0.21, 10.4, 10.8, 11.0], "optB88-vdW": [-0.6, 0.16, 10.9, 11.2, 11.4], "RPBE": [-0.34, 0.28, 9.6, 10.1, 10.5], "bonds_at_the_saddle": "Al–O 2.41 Å", "log10_prefactor": 12.6}, {"step": "2 H* → H2*", "times": "5", "rev-vdW-DF2": [-0.18, 0.82, 4.8, 6.3, 7.4], "r²SCAN+rVV10": [-0.15, 0.85, 4.4, 6.0, 7.1], "optB88-vdW": [-0.17, 0.86, 4.4, 5.9, 7.1], "RPBE": [-0.28, 0.8, 5.0, 6.5, 7.5], "bonds_at_the_saddle": "H–H 1.22 Å", "log10_prefactor": 13.5}, {"step": "H2* → H2(g)", "times": "5", "rev-vdW-DF2": [0.06, 0.06, 11.6, 11.5, 11.5], "r²SCAN+rVV10": [0.05, 0.05, 11.6, 11.5, 11.5], "optB88-vdW": [0.07, 0.07, 11.5, 11.4, 11.4], "RPBE": [-0.01, 0.0, 12.3, 12.1, 12.0], "log10_prefactor": 12.0}, {"step": "Ta* → Ta(s)", "times": "2", "reaction_energy_eV": {"rev-vdW-DF2": -2.2, "r²SCAN+rVV10": -2.41, "optB88-vdW": -2.14, "RPBE": -2.03}}]}, {"dose": "Al(N(CH3)2)3", "sum": "11/2 [Al(N(CH3)2)3]2(g) + 10 Al(N(CH3)2)2(CH3O)* → Al(N(CH3)2)3* + 10 Al(N(CH3)2)2(CH3O)(g) + 10 AlH(N(CH3)2)2* + 10 CH3NCH2(g)", "steps": [{"step": "[Al(N(CH3)2)3]2(g) → 2 Al(N(CH3)2)3*", "times": "11/2", "rev-vdW-DF2": [-4.02, 0.0, 4.7, 4.6, 4.3], "r²SCAN+rVV10": [-4.21, 0.0, 4.7, 4.6, 4.5], "optB88-vdW": [-3.94, 0.0, 4.7, 4.6, 4.5], "RPBE": [-1.47, 0.0, -0.3, -1.7, -2.7]}, {"step": "Al(N(CH3)2)3* → Al(N(CH3)2)2* + N(CH3)2*", "times": "10", "rev-vdW-DF2": [-0.07, 0.74, 4.8, 6.2, 7.1], "r²SCAN+rVV10": [-0.01, 0.8, 4.2, 5.6, 6.7], "optB88-vdW": [-0.01, 0.77, 4.4, 5.8, 6.8], "RPBE": [-0.27, 0.76, 4.5, 6.0, 6.9], "bonds_at_the_saddle": "Al–N 2.97 Å", "log10_prefactor": 12.6}, {"step": "Al(N(CH3)2)2(CH3O)* → Al(N(CH3)2)2(CH3O)(g)", "times": "10", "rev-vdW-DF2": [3.42, 3.42, -14.2, -8.0, -3.7], "r²SCAN+rVV10": [3.67, 3.67, -16.9, -10.2, -5.6], "optB88-vdW": [3.44, 3.44, -14.4, -8.2, -3.8], "RPBE": [1.71, 1.71, 4.0, 7.0, 9.1], "log10_prefactor": 22.1}, {"step": "N(CH3)2* → CH3NCH2* + H*", "times": "10", "rev-vdW-DF2": [0.98, 1.4, 0.0, 2.3, 4.0], "r²SCAN+rVV10": [1.06, 1.51, -1.3, 1.3, 3.1], "optB88-vdW": [0.98, 1.36, 0.3, 2.6, 4.2], "RPBE": [1.18, 1.33, 0.6, 2.9, 4.5], "bonds_at_the_saddle": "C–H 1.99 Å", "log10_prefactor": 14.6}, {"step": "Al(N(CH3)2)2* + H* → AlH(N(CH3)2)2*", "times": "10", "note": "Its lowest proposed path had no saddle. Any further barrier is the height of a pose on that path over the lowest one.", "rev-vdW-DF2": [-0.78, 0.0, 13.0, 13.1, 13.1], "r²SCAN+rVV10": [-0.86, 0.0, 13.0, 13.1, 13.1], "optB88-vdW": [-0.8, 0.0, 13.0, 13.1, 13.1], "RPBE": [-0.7, 0.0, 13.0, 13.1, 13.1], "log10_prefactor": 13.1}, {"step": "CH3NCH2* → CH3NCH2(g)", "times": "10", "rev-vdW-DF2": [1.58, 1.58, 1.8, 4.6, 6.5], "r²SCAN+rVV10": [1.65, 1.65, 1.0, 4.0, 6.0], "optB88-vdW": [1.6, 1.6, 1.6, 4.4, 6.4], "RPBE": [0.66, 0.66, 11.6, 12.7, 13.1], "log10_prefactor": 18.5}]}, {"dose": "H2", "sum": "2 Ta(s) + Al(N(CH3)2)3* → Ta2Al(s) + 3 CH3NCH2(g) + 3/2 H2(g)", "steps": [{"step": "Al(N(CH3)2)3* → Al(N(CH3)2)2* + N(CH3)2*", "values": "as above"}, {"step": "Al(N(CH3)2)2* → Al(N(CH3)2)* + N(CH3)2*", "rev-vdW-DF2": [0.5, 1.03, 2.6, 4.4, 5.8], "r²SCAN+rVV10": [0.61, 1.17, 1.1, 3.2, 4.7], "optB88-vdW": [0.5, 1.02, 2.7, 4.5, 5.9], "RPBE": [0.5, 1.03, 2.5, 4.4, 5.7], "bonds_at_the_saddle": "Al–N 3.03 Å", "log10_prefactor": 13.5}, {"step": "Al(N(CH3)2)* → Al* + N(CH3)2*", "rev-vdW-DF2": [-0.36, 0.37, 10.2, 10.8, 11.3], "r²SCAN+rVV10": [-0.33, 0.49, 8.8, 9.7, 10.3], "optB88-vdW": [-0.36, 0.35, 10.3, 11.0, 11.4], "RPBE": [-0.41, 0.26, 11.2, 11.7, 12.0], "bonds_at_the_saddle": "Al–N 2.88 Å", "log10_prefactor": 14.0}, {"step": "N(CH3)2* → CH3NCH2* + H*", "times": "3", "values": "as above"}, {"step": "CH3NCH2* → CH3NCH2(g)", "times": "3", "values": "as above"}, {"step": "2 Ta(s) + Al* → Ta2Al(s)", "reaction_energy_eV": {"rev-vdW-DF2": -0.96, "r²SCAN+rVV10": -1.23, "optB88-vdW": -0.92, "RPBE": -1.01}}, {"step": "2 H* → H2*", "times": "3/2", "values": "as above"}, {"step": "H2* → H2(g)", "times": "3/2", "values": "as above"}]}]}, "competing_reactions": {"fastest_steps_of_each_reactant_and_ligand": {"Ta(CH3O)5*": [{"step": "Ta(CH3O)5* → Ta(CH3O)4* + CH3O*", "values": "as above"}, {"step": "Ta(CH3O)5* + H* → Ta(CH3O)4* + CH3OH*", "rev-vdW-DF2": [0.65, 1.67, -4.0, -0.9, 1.2], "r²SCAN+rVV10": [1.83, -5.6, -2.3, 0.0], "optB88-vdW": [0.75, 1.78, -5.0, -1.8, 0.5], "RPBE": [0.6, 1.83, -5.6, -2.3, 0.1], "bonds_at_the_saddle": "Ta–O 3.76 Å, O–H 1.35 Å", "log10_prefactor": 13.8}, {"step": "Ta(CH3O)5* → Ta(CH3O)5(g)", "rev-vdW-DF2": [3.4, 3.4, -14.8, -8.7, -4.4], "r²SCAN+rVV10": [3.8, 3.8, -19.1, -12.2, -7.4], "optB88-vdW": [3.54, 3.54, -16.4, -10.0, -5.5], "RPBE": [1.38, 1.38, 6.7, 9.0, 10.7], "log10_prefactor": 21.1}], "Al(N(CH3)2)3*": [{"step": "Al(N(CH3)2)3* → Al(N(CH3)2)2* + N(CH3)2*", "values": "as above"}, {"step": "Al(N(CH3)2)3* → Al(N(CH3)2)3(g)", "rev-vdW-DF2": [2.96, 2.96, -10.9, -5.6, -1.8], "r²SCAN+rVV10": [3.16, 3.16, -13.1, -7.4, -3.4], "optB88-vdW": [2.99, 2.99, -11.2, -5.8, -2.1], "RPBE": [1.16, 1.16, 8.2, 10.2, 11.6], "log10_prefactor": 20.4}], "H2*": [{"step": "H2* → H2(g)", "values": "as above"}, {"step": "H2* → 2 H*", "rev-vdW-DF2": [0.18, 1.0, 0.3, 1.9, 3.0], "r²SCAN+rVV10": [0.15, 1.01, 0.1, 1.8, 3.0], "optB88-vdW": [0.17, 1.03, -0.1, 1.6, 2.8], "RPBE": [0.28, 1.08, -0.6, 1.2, 2.5], "bonds_at_the_saddle": "H–H 1.22 Å", "log10_prefactor": 10.7}], "CH3O*": [{"step": "CH3O* → CH3* + O*", "rev-vdW-DF2": [-0.79, 1.54, -1.3, 1.4, 3.3], "r²SCAN+rVV10": [-0.79, 1.52, -1.2, 1.5, 3.4], "optB88-vdW": [-0.89, 1.45, -0.4, 2.1, 3.9], "RPBE": [-0.74, 1.53, -1.3, 1.4, 3.3], "bonds_at_the_saddle": "C–O 2.21 Å", "log10_prefactor": 14.9}, {"step": "CH3O* → HCHO* + H*", "rev-vdW-DF2": [1.21, 1.88, -6.5, -3.3, -1.0], "r²SCAN+rVV10": [1.3, 1.95, -7.2, -3.9, -1.5], "optB88-vdW": [1.22, 1.97, -7.4, -4.0, -1.6], "RPBE": [1.45, 2.13, -9.1, -5.4, -2.9], "bonds_at_the_saddle": "C–H 1.49 Å", "log10_prefactor": 13.3}], "N(CH3)2*": [{"step": "N(CH3)2* → CH3NCH2* + H*", "values": "as above"}]}, "the_precursor_alone": {"about": "One dose and purge of the precursor on the clean face at 400 °C, in rev-vdW-DF2's simulation.", "gases_given_off_less_taken_up_per_nm2": {"CH3(g)": 20, "Ta(CH3O)5(g)": -4.3, "H2(g)": 1.1, "C2H2(g)": 0.61, "CH4(g)": 0.14, "CH3OH(g)": 0.036}, "left_on_each_nm2": {"O*": 22, "Al*": 0.23}, "one_of_its_routes": "1/5 Al3Ta(s) + Ta(CH3O)5(g) → 3/5 Ta2Al(s) + 5 CH3(g) + 5 O*", "steps": [{"step": "Ta(CH3O)5(g) → Ta(CH3O)5*", "values": "as above"}, {"step": "Ta(CH3O)5* → Ta(CH3O)4* + CH3O*", "values": "as above"}, {"step": "Ta(CH3O)4* → Ta(CH3O)3* + CH3O*", "values": "as above"}, {"step": "Ta(CH3O)3* → Ta(CH3O)2* + CH3O*", "values": "as above"}, {"step": "Ta(CH3O)2* → Ta(CH3O)* + CH3O*", "values": "as above"}, {"step": "Ta(CH3O)* → Ta* + CH3O*", "values": "as above"}, {"step": "CH3O* → CH3* + O*", "times": "5", "values": "as above"}, {"step": "CH3* → CH3(g)", "times": "5", "rev-vdW-DF2": [2.13, 2.13, -6.2, -2.5, 0.1], "r²SCAN+rVV10": [1.94, 1.94, -4.2, -0.8, 1.5], "optB88-vdW": [2.14, 2.14, -6.3, -2.6, 0.0], "RPBE": [1.8, 1.8, -2.7, 0.4, 2.6], "log10_prefactor": 16.2}, {"step": "Ta* → Ta(s)", "values": "as above"}, {"step": "2/5 Al3Ta(s) → 1/5 Ta2Al(s) + Al*", "times": "1/2", "reaction_energy_eV": {"rev-vdW-DF2": 0.61, "r²SCAN+rVV10": 0.75, "optB88-vdW": 0.59, "RPBE": 0.6}}, {"step": "2 Ta(s) + Al* → Ta2Al(s)", "times": "1/2", "values": "as above"}]}, "by_thermodynamics": {"about": "Each reactant's most favourable overall reaction by itself or with the film, whatever its rate, among the calculated solids and this network's gases, by rev-vdW-DF2's free energy at 300 °C.", "Ta(CH3O)5": {"reaction": "2 Al3Ta(s) + Ta(CH3O)5(g) → 5/3 Al2O3(s) + 2/3 Al4C3(s) + 3 TaC(s) + 15/2 H2(g)", "electronic energy, and free energy at 200, 300 and 400 °C with each gas at 1 bar, in eV": {"rev-vdW-DF2": [-13.99, -18.22, -18.75, -19.29], "r²SCAN+rVV10": [-14.69, -18.92, -19.45, -19.99], "optB88-vdW": [-15.02, -19.25, -19.78, -20.33], "RPBE": [-9.4, -13.63, -14.15, -14.7]}, "agreement": "The functionals agree on the sign at 300 °C, where they differ by up to 5.63 eV, or 31% of its mean size."}, "Al(N(CH3)2)3": {"reaction": "60/13 Al3Ta(s) + [Al(N(CH3)2)3]2(g) → 32/13 Al4C3(s) + 6 AlN(s) + 60/13 TaC(s) + 18 H2(g)", "electronic energy, and free energy at 200, 300 and 400 °C with each gas at 1 bar, in eV": {"rev-vdW-DF2": [-13.17, -26.23, -28.09, -29.99], "r²SCAN+rVV10": [-13.32, -26.38, -28.23, -30.14], "optB88-vdW": [-15.32, -28.39, -30.24, -32.14], "RPBE": [-7.27, -20.33, -22.18, -24.09]}, "agreement": "The functionals agree on the sign at 300 °C, where they differ by up to 8.06 eV, or 30% of its mean size."}, "H2": "none"}, "decomposition_in_the_gas": {"method": "Single points in Gaussian bases in our DFT code, on PBE0-D3(BJ) structures, for the single steps that a search with the learned potential OrbMol-v2 found likeliest. Saddles have transition-state theory's rates, and bonds that break without one a ceiling, from rejoining at every collision. The rates are for 10 Pa of the vapour in 100 Pa of N2, and are forward ones alone, so less is lost where the products rejoin. Surfaces, chains and routes of several steps aren't counted, and can be far faster. Against 5 measured rates of silanes' and aluminium alkyls' eliminations at high pressure, the rates were off by a mean factor of 18.1 in ωB97M-V, 19.8 in PBE0-D3(BJ) and 86.0 in r²SCAN-D4. As free-energy barriers, in ωB97M-V, 8 differences between them of over 0.2 eV (0.68 on average) were 29% off, and 100% had the right sign. So ωB97M-V missed our pass mark (tenfold, with differences under 50% off and 85% right in sign). No transition metal's rate was checked, nor the slowing at low pressure. These rates aren't in the simulation.", "Ta(CH3O)5": {"fastest_at_400_°C": "Ta(CH3O)5 → Ta(CH3O)3(HCHO) + CH3OH", "doubts": ["Some of these results are doubtful; see the notes after them."], "log10 of the calculated channels' forward rate per second at 200, 300 and 400 °C": {"ωB97M-V": [-10.2, -5.4, -2.7], "PBE0-D3(BJ)": [-8.1, -4.4, -1.9], "r²SCAN-D4": [-7.9, -4.2, -1.7], "ωB97M(2)": [-10.1, -5.1, -2.4], "CCSD(T)": [-10.1, -5.3, -2.6]}, "notes_on_the_results": {"doubts": ["The total lacks Ta(CH3O)5 → TaH(CH3O)4 + HCHO, which has no rate but may be faster.", "The splitting of Ta2(CH3O)10 isn't counted as decomposition. In ωB97M-V, under 0.1% of the formula units in 10 Pa are single Ta(CH3O)5 at 100 °C, and 100% at 400 °C. The total lacks their reactions with each other, and the oligomers' own channels."]}}, "Al(N(CH3)2)3": {"fastest_at_400_°C": "Al(N(CH3)2)3 → AlH(N(CH3)2)2 + CH3NCH2", "doubts": ["These are the rates of the route through single Al(N(CH3)2)3 alone, and neither the vapour's rate nor a ceiling on it: at 300 °C it's mostly oligomers, which may decompose far faster by themselves.", "Some of these results are doubtful; see the notes after them."], "log10 of the calculated channels' forward rate per second at 200, 300 and 400 °C": {"ωB97M-V": [-10.5, -5.0, -1.2], "PBE0-D3(BJ)": [-9.6, -4.3, -0.5], "r²SCAN-D4": [-8.3, -3.2, 0.4], "ωB97M(2)": [-10.5, -5.0, -1.2], "CCSD(T)": [-10.8, -5.3, -1.4]}, "notes_on_the_results": {"doubts": ["The splitting of Al2(N(CH3)2)6 isn't counted as decomposition. In ωB97M-V, under 0.1% of the formula units in 10 Pa are single Al(N(CH3)2)3 at 100 °C, and 16.8% at 400 °C. The total lacks their reactions with each other, and the oligomers' own channels."]}}, "H2": {"fastest_at_400_°C": "H2 → 2 H", "log10 of a ceiling on the calculated channels' forward rate per second at 200, 300 and 400 °C": {"ωB97M-V": [-39.8, -31.6, -25.8], "PBE0-D3(BJ)": [-38.0, -30.1, -24.5], "r²SCAN-D4": [-39.4, -31.3, -25.6], "ωB97M(2)": [-39.8, -31.6, -25.8], "CCSD(T)": [-40.2, -31.9, -26.1]}}}}, "simulated_growth": {"about": "Simulated every 25 °C. Growth is the metal's atoms a nm² in the last cycle, and counts from 0.15. It's unlimited, as in chemical vapour deposition, if it's over 30 or if a dose of the precursor by itself still deposits over a quarter as much after 200 to 1,900 s of it, on the shared steps, which lack any traps or routes that this cycle's add. That deposit may then still be changing, by tenfold or more. What one reactant deposits otherwise is named at about that share, and etching is a net loss of the metal. Such rates assume an endless supply of gas. Self-limited growth needn't be saturated, since the cycle may clear the residues that stop a reactant by itself. A window is where growth is self-limited, the metal's share of the deposit is within 9 at.% of the film's, the precursor doesn't go on depositing with its residues, and no foreign solid is named. One is named only if it's favoured at the end of every dose (in unlimited growth, of the precursor's), among the elements and the incomplete set of compounds, nearly all binary, that were calculated. The face also has to hold over one atom a nm² of each of its foreign elements, even if only in whole ligands, so a solid may be favoured within a window too. Of several, the one that gains most for each of its atoms is named, though another may be more stable. All four functionals put every checked deposition from a halide, a carbonyl or RuO4 too far uphill, by about half of its enthalpy's mean size, so a lack of growth, or etching, may be false even where they agree.", "doubt": "The precursor's carbon has no sink in the model's main runs, so any that stays shuts the face, and limits the growth by assumption. A lack of deposition by the precursor alone, or a window's upper end, is therefore no sign that it's stable. In the other limit, if its carbon can also become graphite with no barrier, which may be too easy, the precursor alone still stops up to 650 °C in rev-vdW-DF2. Other residues, or fragments that don't reach bare C, can still shut the face, so that is no sign of stability either. Near or below the simulated amounts of N* and O*, DFT's layers rebuild the face or react, so their saturation is unsure, and a real face may go on reacting.", "rev-vdW-DF2": {"outcomes": {"50 °C": "no growth of Al3Ta, with solid Al2O3 favoured", "75 to 100 °C": "no growth of Al3Ta, with solid AlN favoured", "125 to 175 °C": "no growth of Al3Ta, with solid TaC favoured", "200 °C": "self-limited growth, off the film's composition, with solid TaC favoured", "225 to 250 °C": "no growth of Al3Ta, with solid AlN favoured", "275 to 300 °C": "no growth of Al3Ta, with solid TaC favoured", "325 to 350 °C": "no growth of Al3Ta, with solid AlN favoured", "375 °C": "no growth of Al3Ta, with solid TaC favoured", "400 °C": "no growth of Al3Ta, with solid TaC favoured; the co-reactant by itself, from the clean face, goes on depositing its own metal", "425 to 600 °C": "no growth of Al3Ta, with solid Al2O3 favoured; the co-reactant by itself, from the clean face, goes on depositing its own metal", "625 to 650 °C": "the cycles deposit an excess of the co-reactant's metal, with solid Al2O3 favoured; the co-reactant by itself, from the clean face, goes on depositing its own metal"}, "°C": [100, 150, 200, 250, 300, 350, 400], "Ta in a cycle": [0, 0.052, 0.23, 0.13, 0.019, 0, 0], "Al in a cycle": [0, -0.022, 0.12, 0.38, 0, 0, -0.0078], "Ta from the precursor alone, with no sink for its carbon": [0, 0, 0, 0, 0, 0, 0], "Ta from the precursor alone, if its residues can form solids, and its carbon graphite, with no barrier": [0, 0, 0, 0.012, 0, 0, 0], "atoms from Al(N(CH3)2)3 alone, in one dose after a long exposure of the clean face": [0, 0, 0, 0, 0, 0, 51], "still_changing_in_the_last_cycle": "175, 225 to 300 and 600 °C", "where_the_film_loses_almost_only_Al,_which_can't_last": "375 to 400 °C", "earlier_cycles_that_did_grow_where_the_last_doesn't,_if_ten_or_more": {"175 °C": 67, "225 °C": 10, "250 °C": 90, "275 °C": 44, "300 °C": 36}, "C left in broken ligands by its first dose": [0, 0, 0, 0.073, 0.1, 0, 0], "at_175_°C_where_the_cycles_give_no_growth": {"left_on_each_nm2": {"CH3N*": 6.5, "AlH(N(CH3)2)2*": 0.92, "Al(N(CH3)2)2(CH3O)*": 0.91, "H*": 0.36}, "most_limiting_step": "Al(N(CH3)2)2(CH3O)* → Al(N(CH3)2)2(CH3O)(g), in the dose and purge of Al(N(CH3)2)3. Its barrier on the bare face is 3.42 eV. Made ten times faster both ways, it raises the growth a few cycles later from 0.13 to 0.28, the most of 16 tried that pile up no residue. Over the last 20 of 200 more cycles the mean growth is 0.21 with that haste, and 0.12 without."}}, "r²SCAN+rVV10": {"outcomes": {"50 to 100 °C": "no growth of Al3Ta, with solid Al2O3 favoured", "125 to 150 °C": "no growth of Al3Ta, with solid AlN favoured", "175 to 225 °C": "no growth of Al3Ta, with solid TaC favoured", "250 to 275 °C": "self-limited growth, with solid AlN favoured", "300 °C": "no growth of Al3Ta, with solid AlN favoured", "325 °C": "no growth of Al3Ta, with solid TaC favoured; the co-reactant by itself, from the clean face, goes on depositing its own metal", "350 to 400 °C": "no growth of Al3Ta, with solid AlN favoured; the co-reactant by itself, from the clean face, goes on depositing its own metal", "425 to 450 °C": "no growth of Al3Ta, with solid TaC favoured; the co-reactant by itself, from the clean face, goes on depositing its own metal", "475 to 525 °C": "no growth of Al3Ta, with solid Al2O3 favoured; the co-reactant by itself, from the clean face, goes on depositing its own metal", "550 to 650 °C": "the equations couldn't be integrated"}, "°C": [100, 150, 200, 250, 300, 350, 400], "Ta in a cycle": [0, 0, 0.043, 0.26, 0.017, 0.01, 0], "Al in a cycle": [0, 0, -0.071, 0.76, -0.038, 0, 0], "Ta from the precursor alone, with no sink for its carbon": [0, 0, 0, 0.0065, 0, 0, 0], "Ta from the precursor alone, if its residues can form solids, and its carbon graphite, with no barrier": [0, 0, 0, 0.0065, 0, 0, 0], "atoms from Al(N(CH3)2)3 alone, in one dose after a long exposure of the clean face": [0, 0, 0.006, 0.031, 0, 5.4, 55], "still_changing_in_the_last_cycle": "250 to 275 and 325 to 400 °C", "where_the_film_loses_almost_only_Al,_which_can't_last": "425 to 450 °C", "earlier_cycles_that_did_grow_where_the_last_doesn't,_if_ten_or_more": {"225 °C": 40, "300 °C": 25}, "C left in broken ligands by its first dose": [0, 0, 0, 0, 0, 0, 0], "at_225_°C_where_the_cycles_give_no_growth": {"left_on_each_nm2": {"O*": 3.9, "Al(N(CH3)2)2(CH3O)*": 1.4, "Ta(CH3O)4*": 1.1, "CH3N*": 0.57}, "most_limiting_step": "Al(N(CH3)2)2(CH3O)* → Al(N(CH3)2)2(CH3O)(g), in the dose and purge of Al(N(CH3)2)3. Its barrier on the bare face is 3.67 eV. Made ten times faster both ways, it raises the growth a few cycles later from 0.13 to 0.32, the most of 15 tried that pile up no residue. Over the last 20 of 200 more cycles the mean growth is 0.25 with that haste, and 0.12 without."}}, "optB88-vdW": {"outcomes": {"50 to 75 °C": "no growth of Al3Ta, with solid Al2O3 favoured", "100 to 125 °C": "no growth of Al3Ta, with solid AlN favoured", "150 to 200 °C": "no growth of Al3Ta, with solid TaC favoured", "225 to 250 °C": "no growth of Al3Ta, with solid AlN favoured", "275 to 400 °C": "no growth of Al3Ta, with solid TaC favoured", "425 °C": "no growth of Al3Ta, with solid Al2O3 favoured", "450 to 575 °C": "no growth of Al3Ta, with solid Al2O3 favoured; the co-reactant by itself, from the clean face, goes on depositing its own metal", "600 to 625 °C": "the equations couldn't be integrated", "650 °C": "the cycles deposit an excess of the co-reactant's metal, with solid Al2O3 favoured; the co-reactant by itself, from the clean face, goes on depositing its own metal"}, "°C": [100, 150, 200, 250, 300, 350, 400], "Ta in a cycle": [0, 0.027, 0.14, 0.021, 0.038, 0, 0], "Al in a cycle": [0, -0.013, 0.044, -0.033, -0.071, -0.036, 0], "Ta from the precursor alone, with no sink for its carbon": [0, 0, 0, 0, 0, 0, 0], "Ta from the precursor alone, if its residues can form solids, and its carbon graphite, with no barrier": [0, 0, 0, 0, 0, 0, 0], "still_changing_in_the_last_cycle": "150, 225 to 250 and 300 to 325 °C", "where_the_film_loses_almost_only_Al,_which_can't_last": "350 to 375 and 450 to 525 °C", "earlier_cycles_that_did_grow_where_the_last_doesn't,_if_ten_or_more": {"175 °C": 53, "200 °C": 48, "225 °C": 39}, "C left in broken ligands by its first dose": [0, 0, 0.012, 0.09, 0.99, 0.0056, 0], "at_400_°C_where_the_cycles_give_no_growth": {"left_on_each_nm2": {"O*": 22, "Al*": 0.21, "Al(N(CH3)2)3*": 0.2}}}, "RPBE": {"outcomes": {"50 to 125 °C": "no growth of Al3Ta, with solid Al2O3 favoured", "150 to 175 °C": "no growth of Al3Ta, with solid TaC favoured", "200 to 250 °C": "no growth of Al3Ta, with solid Al2O3 favoured", "275 to 400 °C": "no growth of Al3Ta, with solid Al2O3 favoured; the co-reactant by itself, from the clean face, goes on depositing its own metal", "425 to 650 °C": "the cycles deposit an excess of the co-reactant's metal, with solid Al2O3 favoured; the co-reactant by itself, from the clean face, goes on depositing its own metal"}, "°C": [100, 150, 200, 250, 300, 350, 400], "Ta in a cycle": [0, 0.018, 0.045, 0.0056, 0, 0, 0], "Al in a cycle": [0, -0.028, 0.045, 0.0079, 0.014, 0.011, 0.68], "Ta from the precursor alone, with no sink for its carbon": [0, 0, 0.016, 0.0074, 0, 0, 0], "Ta from the precursor alone, if its residues can form solids, and its carbon graphite, with no barrier": [0, 0, 0.017, 0.023, 0.0098, 0.0095, 0.0097], "atoms from Al(N(CH3)2)3 alone, in one dose after a long exposure of the clean face": [0, 0, 0, 0.0092, 0.48, 1.6, 4.0], "still_changing_in_the_last_cycle": "50, 100 to 125 and 200 to 450 °C", "C left in broken ligands by its first dose": [0, 0, 0.23, 0.34, 0, 0, 0], "at_400_°C_where_the_cycles_give_no_growth": {"left_on_each_nm2": {"Al*": 15, "O*": 12}, "most_limiting_step": "The face is still slowly filling with O, of which the doses remove less than they bring."}}, "rev-vdW-DF2, if every adsorbate crowds every other": {"50 to 125 °C": "no growth of Al3Ta, with solid Al2O3 favoured", "150 to 225 °C": "no growth of Al3Ta, with solid TaC favoured", "250 to 500 °C": "no growth of Al3Ta, with solid Al2O3 favoured", "525 to 650 °C": "no growth of Al3Ta, with solid Al2O3 favoured; the co-reactant by itself, from the clean face, goes on depositing its own metal"}}, "one_simulated_cycle": {"about": "Cycle 100 of rev-vdW-DF2's simulation at 200 °C, on each nm². Only the largest amounts are given.", "doses": [{"dose": "Ta(CH3O)5", "gases_given_off_less_taken_up": {"H2(g)": 0.51, "Ta(CH3O)5(g)": -0.26}, "left_after_its_purge": {"CH3N*": 6.6, "Al(N(CH3)2)2(CH3O)*": 1.4, "NH*": 0.65, "H*": 0.42, "CH3NH*": 0.32, "O*": 0.2}, "change_in_solids": {"Ta(s)": 0.18, "Ta2Al(s)": 0.035, "Al3Ta(s)": -0.021}}, {"dose": "Al(N(CH3)2)3", "gases_given_off_less_taken_up": {"CH3NCH2(g)": 1.6, "[Al(N(CH3)2)3]2(g)": -1.3, "AlH(N(CH3)2)2(g)": 1.2, "Al(N(CH3)2)2(CH3O)(g)": 1.1, "H2(g)": 0.082, "Ta(CH3O)5(g)": 0.034, "Al(N(CH3)2)3(g)": 0.031}, "left_after_its_purge": {"CH3N*": 6.9, "AlH(N(CH3)2)2*": 0.98, "NH*": 0.54, "Al(N(CH3)2)3*": 0.45, "Al(N(CH3)2)2(CH3O)*": 0.28, "O*": 0.2}, "change_in_solids": {"Ta(s)": 0.3, "Ta2Al(s)": -0.15}}, {"dose": "H2", "gases_given_off_less_taken_up": {"CH3NCH2(g)": 1.1, "H2(g)": 0.13, "HN(CH3)2(g)": 0.008}, "left_after_its_purge": {"CH3N*": 6.7, "AlH(N(CH3)2)2*": 1.1, "NH*": 0.66, "H*": 0.37, "Al(N(CH3)2)2(CH3O)*": 0.28, "CH3NH*": 0.27}, "change_in_solids": {"Ta(s)": -0.48, "Ta2Al(s)": 0.23, "Al3Ta(s)": 0.022}}]}, "simulated_window_up_to_400_°C": {"rev-vdW-DF2": "none", "r²SCAN+rVV10": "none", "optB88-vdW": "none", "RPBE": "none", "agreement": "No functional has one.", "rev-vdW-DF2, if every adsorbate crowds every other": "none", "self-limited growth, without the window's other conditions": {"rev-vdW-DF2": "200 °C", "r²SCAN+rVV10": "250 to 275 °C", "optB88-vdW": "none", "RPBE": "none"}}}